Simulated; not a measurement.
{"formula": "Sr6Bi2AsP", "space_group": "P2_1/c", "property": "orbital make-up of the electronic states", "method": {"name": "r²SCAN+rVV10, with Löwdin's projections of the states", "program": "our DFT code", "known_error": "In our tests on 61 crystals, our DFT code and VASP agreed within 0.05 eV on a centre and 1 point on a share nine times in ten, but another choice of orbitals often changes a share by 10 to 60% of itself, and typically moves a centre by 0.1 eV, or by 0.3 for an early metal's d and 0.7 for a metal's p."}, "notes": ["Our DFT code projects the states on free atoms' orbitals, made orthogonal by Löwdin's method, and our own script averages over energy, so counts and shares are approximate.", "A shell's centre is the mean energy of the middle 80% of its filled states, over all its element's atoms, and its marks are the means around their 10% and 90% points. Its count includes its share of the bonds, so a formally empty shell has one too.", "Energies are from the valence-band top, and states are counted down to −17 eV. A shell may have gaps between its marks, so its centre is a mean and needn't be a level. Weight in a distant band can pull a mark far out, and the centre too.", "The shares of the highest filled and the lowest empty state are means over any states that are degenerate with them. Those within 0.3 eV can differ, since a flatter band nearby can outweigh that state.", "The empty d shell of Sr is projected on for the shares, and not for the counts.", "The d shell of Sr is wide enough to take in part of the neighbours' states, so its weight in the filled states can be too high.", "These states are calculated without spin–orbit coupling, which would split Bi 6p.", "The remaining notes are on the crystal's structure and ground state.", "Without spin–orbit coupling, the gap in r²SCAN+rVV10 of a compound of Pb, Bi or Po can be far wider than the real one, as it is in PbTe and Bi₂Te₃.", "With spin–orbit coupling a gap in r²SCAN+rVV10 is usually too narrow, so it needn't be nearer the real one than the gap without."], "caution": "Some of these results are doubtful; see the notes after them.", "values": {"filled_shells": {"Bi 6s": {"electrons_per_atom": 1.8, "centre_eV": -9.45, "lower_mark_eV": -9.5, "upper_mark_eV": -9.3}, "Bi 6p": {"electrons_per_atom": 4.9, "centre_eV": -0.83, "lower_mark_eV": -1.8, "upper_mark_eV": -0.3}, "As 4s": {"electrons_per_atom": 1.8, "centre_eV": -9.09, "lower_mark_eV": -9.1, "upper_mark_eV": -8.7}, "As 4p": {"electrons_per_atom": 5.0, "centre_eV": -0.97, "lower_mark_eV": -1.9, "upper_mark_eV": -0.3}, "P 3p": {"electrons_per_atom": 5.0, "centre_eV": -1.08, "lower_mark_eV": -1.9, "upper_mark_eV": -0.4}}, "shares_within_0.3_eV_of_the_valence_band_top_percent": {"Bi 6p": 38, "As 4p": 23, "Sr 4d": 23, "P 3p": 13, "the rest": 3}, "shares_within_0.3_eV_of_the_conduction_band_bottom_percent": {"Sr 4d": 24, "Bi 6s": 13, "Bi 6p": 7, "As 4s": 3, "As 4p": 1, "P 3p": 1, "the rest": 51}, "shares_of_the_highest_filled_state_percent": {"Bi 6p": 36, "As 4p": 23, "Sr 4d": 23, "P 3p": 16, "the rest": 2}, "shares_of_the_lowest_empty_state_percent": {"Sr 4d": 16, "Bi 6s": 16, "Bi 6p": 3, "As 4s": 3, "the rest": 61}}, "structure": {"cell": {"a": 7.91, "b": 8.39, "c": 13.8, "beta": 124.96}, "sites": [["Sr", "4e", 0.136, 0.1923, 0.4429], ["Sr", "4e", 0.2541, 0.6968, 0.4422], ["Sr", "4e", 0.3669, 0.0479, 0.2524], ["Bi", "4e", 0.2286, 0.0711, 0.7499], ["As", "2a", 0, 0, 0], ["P", "2d", 0.5, 0, 0.5]], "relaxed_in": "r²SCAN+rVV10", "starting_structure": "a calculated one from the Alexandria database"}, "ground_state": {"method": "r²SCAN+rVV10", "program": "our DFT code", "energy_above_hull_meV_per_atom": 4, "magnetic_order": "none"}, "notes_on_the_results": {"notes": ["The rest of the states lies in shells that aren't named, such as most elements' outer s, or in no orbital, as between the atoms. At the conduction-band bottom it is so large that the named shells are a poor description. Most metals' empty p shells aren't projected on, so their neighbours' counts and shares take in part of that weight."]}, "run_times": {"this_property": ["Our DFT code, r²SCAN+rVV10 single point with density of states, 2 runs (20 atoms, 36 k-points, 245-point k-mesh for the density of states): 75 to 76 s each on 16 vCPUs (AMD EPYC).", "Of these, the runs added for the analysis of the shells (methods run: r²SCAN+rVV10) used 20 vCPU-minutes.", "Of these, the runs added for the analysis of the band edges (methods run: r²SCAN+rVV10) used 20 vCPU-minutes.", "A calculation may also rest on runs that weren't added for it."]}}